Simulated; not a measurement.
{"formula": "Ca2Pt6Sb", "space_group": "C2/m", "property": "orbital make-up of the electronic states", "method": {"name": "r²SCAN, with Löwdin's projections of the states", "program": "our DFT code", "known_error": "In our tests on 61 crystals, our DFT code and VASP agreed within 0.05 eV on a centre and 1 point on a share nine times in ten, but another choice of orbitals often changes a share by 10 to 60% of itself, and typically moves a centre by 0.1 eV, or by 0.3 for an early metal's d and 0.7 for a metal's p."}, "notes": ["Our DFT code projects the states on free atoms' orbitals, made orthogonal by Löwdin's method, and our own script averages over energy, so counts and shares are approximate.", "A shell's centre is the mean energy of the middle 80% of its filled states, over all its element's atoms, and its marks are the means around their 10% and 90% points. Its count includes its share of the bonds, so a formally empty shell has one too.", "Energies are from the Fermi level, and states are counted down to −12 eV, or −17 for Sb 5s and Sb 5p. A shell may have gaps between its marks, so its centre is a mean and needn't be a level. Weight in a distant band can pull a mark far out, and the centre too.", "Densities of states are of both spins, and are converged to about 5%, except beside narrow peaks and in dips. Those at the Fermi level are averaged over about 0.1 eV, so beside a steep edge they take in its tail.", "The rest of the states lies in shells that aren't named, such as most elements' outer s, or in no orbital, as between the atoms. Most metals' empty p shells aren't projected on, so their neighbours' counts and shares take in part of that weight.", "The empty d shell of Ca is projected on for the shares, and not for the counts.", "The d shell of Ca is wide enough to take in part of the neighbours' states, so its weight at the Fermi level can be too high.", "These states are calculated without spin–orbit coupling, which would split Pt 5d and Sb 5p."], "values": {"filled_shells": {"Pt 5d": {"electrons_per_atom": 9.1, "centre_eV": -3.21, "lower_mark_eV": -5.4, "upper_mark_eV": -1.2}, "Sb 5s": {"electrons_per_atom": 1.6, "centre_eV": -10.87, "lower_mark_eV": -11.7, "upper_mark_eV": -3.6}, "Sb 5p": {"electrons_per_atom": 3.4, "centre_eV": -4.99, "lower_mark_eV": -7.3, "upper_mark_eV": -1.5}}, "states_at_the_fermi_level_per_eV_per_atom": 0.5, "mean_states_per_eV_per_atom_in_ranges_from_the_fermi_level": {"−1.5 to 0 eV": 0.7, "−0.3 to 0 eV": 0.44, "0 to 0.3 eV": 0.46, "0 to 1.5 eV": 0.39}, "shares_at_the_fermi_level_percent": {"Pt 5d": 58, "Sb 5p": 8, "Ca 3d": 7, "Sb 5s": 3, "the rest": 24}, "states_at_the_fermi_level_per_eV_per_atom_of_its_element": {"Ca 3d": 0.17, "Pt 5d": 0.44, "Sb 5s": 0.13, "Sb 5p": 0.37}}, "structure": {"cell": {"a": 9.724, "b": 5.634, "c": 6.426, "beta": 103.63}, "sites": [["Ca", "4i", 0.3577, 0, 0.1469], ["Pt", "4i", 0.1172, 0, 0.6781], ["Pt", "8j", 0.1405, 0.2604, 0.3184], ["Sb", "2a", 0, 0, 0]], "relaxed_in": "r²SCAN", "starting_structure": "a calculated one from the Alexandria database"}, "ground_state": {"method": "r²SCAN", "program": "our DFT code", "energy_above_hull_meV_per_atom": 46, "magnetic_order": "none"}, "notes_on_the_results": {"notes": ["Within 1.5 eV of the Fermi level the density of states, per eV and atom and averaged over about 0.1 eV, is highest (1.23) at the lower end of that range. Within 1.5 eV of the Fermi level it is lowest (0.31) at the upper end of that range."]}, "run_times": {"this_property": ["Our DFT code, r²SCAN single point with density of states, 2 runs (9 atoms, 384 k-points, 2,156-point k-mesh for the density of states): 32 to 40 s each on 16 vCPUs (AMD EPYC).", "Of these, the runs added for the analysis of the shells (methods run: r²SCAN) used 11 vCPU-minutes.", "Of these, the runs added for the analysis of the Fermi level (methods run: r²SCAN) used 8.5 vCPU-minutes.", "A calculation may also rest on runs that weren't added for it."]}}